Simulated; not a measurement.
{"material": "amorphous Si₀.₆Pr₀.₄O₁.₈ on GaN", "family": "amorphous insulators on GaN and silicon carbide", "design": {"channel": "GaN", "host": "Si", "guest": "Pr", "share": 0.4, "nitrogen": 0}, "what": "one cell of amorphous Si₀.₆Pr₀.₄O₁.₈", "formula": "Pr16O72Si24", "method": "Quenched from the melt with the learned potential PET-MAD, which also gave the vibrations, and relaxed with its cell in r²SCAN (our DFT code). The gap with vibrations is from one snapshot, so its difference from the gap at rest is noisy. A gap is at Γ. It passes over one filled level for every 20 anions, and up to as many empty ones that are spread over fewer than ten atoms. The optical permittivity is from r²SCAN in VASP.", "check_against_measurements": {"summary": "Barriers for holes were compared with 18 photoemission values from three groups, mostly of simple oxides on GaN. A change of insulator within one group's values was 0.63 eV off, against 1.03 eV for predicting no change, but among the metal oxides alone it was hardly better than predicting no change. Barriers for electrons failed the same check (1.6 eV off, no better than no change), and oxynitrides, the interface's own dipole and the other properties are unchecked.", "properties": {"barrier for holes": {"bar": "missed, with an error in a change of 0.63 eV, where 0.5 was allowed and predicting no change gives 1.03", "least_change_taken_as_resolved": "0.65 eV"}}, "failed": {"barrier for electrons": "an error in a change of 1.63 eV, against a bar of 0.50 and 1.60 for predicting no change"}}, "known_limit": "Against 12 measured cases on GaN and SiC, ten of this method's conduction edges were within about 0.8 eV, as often high as low. MgO's was about 3 eV too low, and that of an oxide of Al and Ti 1.5 eV too high. So a change in the barrier for electrons between insulators was no better than predicting none. Where our DFT code holds a lanthanide's 4f shell in the core, it uses pslibrary's PAW files with an added f projector. That projector was set by agreement with VASP, so a repeat in VASP isn't wholly independent.", "caveats": ["The learned potential treated Pr as La. DFT has Pr with its 4f shell in the core, so the edges leave out any 4f levels.", "By our own rule, a cell is partly crystallised if its cations' strongest Bragg peak is over half a perfect crystal's. Glassy ones have 0.15 to 0.4 of it, and some lie between.", "The hybrid's gaps of these glasses can miss those of real films by about 2 eV either way. Silica's is 9.9 eV against a measured 8.9 (Afanas'ev and Stesmans, 2000), and MgO's barriers on GaN are 2.3 eV for holes and 0.1 for electrons, against a measured 1.2 and 2.8 (Supardan and colleagues, 2019)."], "quench_ps": 14.1, "partly_crystallised": false, "density_g_cm3": 4.209, "optical_permittivity_zz": 2.947, "gap_ev": {"r2scan": 5.111, "hse06": 6.204, "dielectric_dependent_pbe0": 7.819, "dielectric_dependent_pbe0_with_vibrations": 7.459}, "cations": {"Pr": {"anions_around": 7.438, "median_bond_angstrom": 2.487}, "Si": {"anions_around": 4.0, "median_bond_angstrom": 1.626}}, "largest_force_left_ev_angstrom": 0.02, "structure_from_learned_potential": {"lattice_angstrom": [[11.836, 0.0, 0.0], [0.0, 11.836, 0.0], [0.0, 0.0, 11.836]], "sites_fractional": [["Si", 0.011, 0.8666, 0.1207], ["Pr", 0.9884, 0.6233, 0.3067], ["O", 0.0065, 0.7024, 0.6615], ["Si", 0.8167, 0.6115, 0.8527], ["O", 0.0503, 0.8701, 0.8059], ["O", 0.8645, 0.0949, 0.3508], ["Si", 0.982, 0.172, 0.8122], ["Si", 0.6075, 0.9417, 0.0233], ["Si", 0.2394, 0.5964, 0.8409], ["O", 0.2392, 0.9957, 0.8138], ["Si", 0.2485, 0.4917, 0.1646], ["O", 0.3418, 0.2481, 0.4124], ["O", 0.0439, 0.0816, 0.7253], ["O", 0.5198, 0.4543, 0.7313], ["O", 0.1862, 0.663, 0.9464], ["O", 0.4419, 0.121, 0.6135], ["O", 0.5568, 0.4693, 0.4998], ["O", 0.0404, 0.7973, 0.4308], ["O", 0.9636, 0.3014, 0.303], ["Si", 0.5641, 0.3181, 0.0253], ["O", 0.7538, 0.3948, 0.5764], ["O", 0.2102, 0.2299, 0.2375], ["O", 0.0754, 0.3955, 0.6274], ["Si", 0.1389, 0.8367, 0.3432], ["O", 0.7773, 0.6621, 0.5219], ["Si", 0.3197, 0.7197, 0.2341], ["O", 0.2261, 0.4167, 0.0535], ["O", 0.6938, 0.3577, 0.3544], ["O", 0.7857, 0.8786, 0.4263], ["O", 0.8829, 0.8954, 0.6686], ["O", 0.9952, 0.3495, 0.0755], ["Si", 0.6831, 0.2995, 0.231], ["Si", 0.5758, 0.1456, 0.603], ["Pr", 0.5901, 0.6286, 0.6182], ["O", 0.3526, 0.5256, 0.8722], ["O", 0.4185, 0.8406, 0.8333], ["Si", 0.1243, 0.97, 0.7459], ["Si", 0.2539, 0.316, 0.3327], ["O", 0.7742, 0.6073, 0.9797], ["Pr", 0.9015, 0.5326, 0.6209], ["Pr", 0.6491, 0.0158, 0.3419], ["Si", 0.4269, 0.1063, 0.085], ["O", 0.7337, 0.5753, 0.748], ["O", 0.6027, 0.753, 0.4363], ["O", 0.0731, 0.9004, 0.2428], ["O", 0.3262, 0.6078, 0.1558], ["Pr", 0.7713, 0.7495, 0.1119], ["O", 0.8556, 0.1941, 0.7653], ["O", 0.462, 0.0915, 0.215], ["Si", 0.9808, 0.1604, 0.3076], ["Pr", 0.0381, 0.5364, 0.0104], ["O", 0.4882, 0.0064, 0.0085], ["O", 0.6743, 0.2625, 0.9664], ["O", 0.978, 0.1272, 0.9397], ["Pr", 0.2989, 0.0613, 0.3134], ["Pr", 0.193, 0.7099, 0.5649], ["O", 0.5396, 0.4319, 0.9479], ["Pr", 0.7145, 0.3399, 0.7913], ["Si", 0.1423, 0.4493, 0.5153], ["O", 0.2638, 0.3148, 0.7199], ["Pr", 0.1439, 0.2174, 0.0503], ["O", 0.5871, 0.2543, 0.5167], ["O", 0.0947, 0.9097, 0.0271], ["O", 0.1949, 0.7154, 0.3038], ["O", 0.26, 0.6788, 0.7357], ["O", 0.4705, 0.9336, 0.4051], ["O", 0.1486, 0.4908, 0.8142], ["O", 0.5865, 0.3602, 0.1547], ["O", 0.3074, 0.4262, 0.2715], ["O", 0.0741, 0.1083, 0.3937], ["Si", 0.47, 0.8002, 0.4286], ["Pr", 0.736, 0.0, 0.7479], ["O", 0.2619, 0.5026, 0.5506], ["O", 0.5327, 0.6422, 0.8411], ["O", 0.1528, 0.3582, 0.4176], ["O", 0.4134, 0.7182, 0.3344], ["O", 0.3231, 0.8358, 0.1668], ["Si", 0.5393, 0.7809, 0.8472], ["O", 0.2936, 0.0776, 0.0723], ["Pr", 0.2708, 0.8721, 0.9801], ["Pr", 0.3714, 0.9421, 0.6653], ["O", 0.5922, 0.8111, 0.9731], ["Pr", 0.8283, 0.1096, 0.0756], ["O", 0.6244, 0.1798, 0.7266], ["Pr", 0.9554, 0.9753, 0.4869], ["O", 0.8841, 0.9177, 0.1138], ["O", 0.9819, 0.7288, 0.1241], ["O", 0.6721, 0.1651, 0.2275], ["O", 0.8002, 0.3102, 0.159], ["Si", 0.4838, 0.5113, 0.8509], ["O", 0.9146, 0.5161, 0.8316], ["O", 0.6522, 0.0412, 0.5608], ["Si", 0.654, 0.3743, 0.4847], ["O", 0.1676, 0.9207, 0.6247], ["O", 0.704, 0.9991, 0.9446], ["O", 0.1213, 0.5327, 0.1975], ["O", 0.0574, 0.5525, 0.4841], ["Si", 0.9214, 0.3678, 0.1888], ["O", 0.7834, 0.6978, 0.3001], ["O", 0.0626, 0.2865, 0.8207], ["Pr", 0.3954, 0.3459, 0.5826], ["O", 0.4583, 0.2293, 0.0281], ["O", 0.8964, 0.5006, 0.198], ["Si", 0.7434, 0.7491, 0.4204], ["O", 0.2344, 0.9024, 0.4096], ["O", 0.6539, 0.9241, 0.15], ["O", 0.0005, 0.1316, 0.1738], ["Si", 0.9525, 0.7996, 0.7397], ["O", 0.4174, 0.7687, 0.5532], ["O", 0.8674, 0.7414, 0.8327], ["Si", 0.1453, 0.3691, 0.7473], ["O", 0.6174, 0.8245, 0.7435]]}, "structure_after_r2scan": {"lattice_angstrom": [[12.201, 0.211, 0.06], [0.211, 10.95, 0.005], [0.06, 0.005, 12.055]], "sites_fractional": [["Si", 0.0188, 0.8939, 0.1291], ["Pr", 0.9996, 0.6013, 0.3177], ["O", 0.0124, 0.6998, 0.661], ["Si", 0.8253, 0.6266, 0.8567], ["O", 0.0463, 0.8788, 0.806], ["O", 0.8219, 0.1303, 0.3422], ["Si", 0.9723, 0.2071, 0.7862], ["Si", 0.6136, 0.9213, 0.0335], ["Si", 0.2506, 0.6022, 0.8364], ["O", 0.227, 0.0077, 0.8277], ["Si", 0.2467, 0.465, 0.1739], ["O", 0.3346, 0.2123, 0.4249], ["O", 0.0419, 0.0998, 0.7173], ["O", 0.5268, 0.4307, 0.7264], ["O", 0.2033, 0.6763, 0.9436], ["O", 0.4758, 0.1016, 0.6228], ["O", 0.5353, 0.4649, 0.4965], ["O", 0.0202, 0.8024, 0.4185], ["O", 0.9457, 0.3414, 0.2942], ["Si", 0.5679, 0.3282, 0.024], ["O", 0.7339, 0.4223, 0.5618], ["O", 0.1986, 0.1928, 0.2566], ["O", 0.0921, 0.3847, 0.6441], ["Si", 0.1268, 0.8421, 0.3491], ["O", 0.7785, 0.6799, 0.5387], ["Si", 0.31, 0.7065, 0.2484], ["O", 0.2291, 0.3896, 0.0612], ["O", 0.6781, 0.3629, 0.345], ["O", 0.7674, 0.867, 0.3789], ["O", 0.8939, 0.9161, 0.6592], ["O", 0.9863, 0.3451, 0.0601], ["Si", 0.6781, 0.3157, 0.2183], ["Si", 0.6048, 0.1245, 0.598], ["Pr", 0.6068, 0.6159, 0.6171], ["O", 0.361, 0.5216, 0.8667], ["O", 0.4065, 0.8398, 0.8538], ["Si", 0.1244, 0.9821, 0.7484], ["Si", 0.2454, 0.2837, 0.3481], ["O", 0.7778, 0.6383, 0.9782], ["Pr", 0.9091, 0.5112, 0.6363], ["Pr", 0.6376, 0.0262, 0.3243], ["Si", 0.4379, 0.1133, 0.0881], ["O", 0.7488, 0.5617, 0.7618], ["O", 0.6032, 0.7209, 0.4269], ["O", 0.0911, 0.9229, 0.2433], ["O", 0.318, 0.5899, 0.1665], ["Pr", 0.8009, 0.7384, 0.1396], ["O", 0.896, 0.3048, 0.7167], ["O", 0.4703, 0.0987, 0.2166], ["Si", 0.9434, 0.1846, 0.3113], ["Pr", 0.0575, 0.5446, 0.0088], ["O", 0.506, 0.0094, 0.0157], ["O", 0.674, 0.2574, 0.9687], ["O", 0.8853, 0.1467, 0.8717], ["Pr", 0.3161, 0.021, 0.298], ["Pr", 0.1866, 0.7138, 0.5641], ["O", 0.5522, 0.4434, 0.9387], ["Pr", 0.7169, 0.3389, 0.7963], ["Si", 0.1457, 0.4343, 0.5265], ["O", 0.2775, 0.2971, 0.7268], ["Pr", 0.1358, 0.1957, 0.074], ["O", 0.5974, 0.2398, 0.5089], ["O", 0.0892, 0.9665, 0.0372], ["O", 0.1853, 0.706, 0.3126], ["O", 0.2668, 0.6853, 0.7296], ["O", 0.4762, 0.922, 0.3899], ["O", 0.1631, 0.4907, 0.8223], ["O", 0.5861, 0.3892, 0.1454], ["O", 0.3008, 0.3944, 0.2802], ["O", 0.0158, 0.125, 0.4088], ["Si", 0.4754, 0.7817, 0.429], ["Pr", 0.745, 0.9753, 0.7715], ["O", 0.2627, 0.4909, 0.5476], ["O", 0.5327, 0.6409, 0.8126], ["O", 0.1467, 0.3366, 0.4287], ["O", 0.4004, 0.7005, 0.3469], ["O", 0.3146, 0.8328, 0.1806], ["Si", 0.5299, 0.7838, 0.8521], ["O", 0.31, 0.077, 0.0775], ["Pr", 0.2636, 0.8786, 0.9877], ["Pr", 0.3733, 0.9345, 0.6829], ["O", 0.5824, 0.7922, 0.9744], ["Pr", 0.8216, 0.1256, 0.0616], ["O", 0.6603, 0.1645, 0.7148], ["Pr", 0.8981, 0.9829, 0.4741], ["O", 0.8888, 0.9305, 0.1321], ["O", 0.0118, 0.7433, 0.1236], ["O", 0.6684, 0.173, 0.1907], ["O", 0.7923, 0.3392, 0.1509], ["Si", 0.4867, 0.5045, 0.8367], ["O", 0.9379, 0.5452, 0.8453], ["O", 0.6849, 0.0194, 0.5469], ["Si", 0.643, 0.3769, 0.4753], ["O", 0.1819, 0.9214, 0.6384], ["O", 0.7162, 0.9741, 0.964], ["O", 0.1208, 0.5074, 0.2019], ["O", 0.0557, 0.5424, 0.4961], ["Si", 0.914, 0.3889, 0.1669], ["O", 0.798, 0.6458, 0.3201], ["O", 0.0777, 0.2799, 0.8416], ["Pr", 0.4019, 0.3249, 0.5811], ["O", 0.4615, 0.2445, 0.0308], ["O", 0.9085, 0.5357, 0.1575], ["Si", 0.7409, 0.7289, 0.4171], ["O", 0.2217, 0.8941, 0.4231], ["O", 0.6497, 0.8937, 0.1594], ["O", 0.9756, 0.1473, 0.1832], ["Si", 0.9573, 0.8099, 0.7306], ["O", 0.434, 0.766, 0.5575], ["O", 0.8539, 0.7668, 0.8106], ["Si", 0.1623, 0.3568, 0.7607], ["O", 0.5948, 0.8503, 0.7524]]}, "run_times": ["r²SCAN and HSE06 on the channel's crystal in our DFT code (4 atoms): 11 s on 16 vCPUs (Intel Xeon).", "melt, quench and vibrations of the glass with PET-MAD, 6 runs (112 atoms): 1,250 to 3,687 s each on 4 vCPUs (AMD EPYC, Intel Xeon).", "r²SCAN relaxation of the glass in our DFT code, 6 runs (112 atoms): 266 to 708 s each on 16 vCPUs (Intel Xeon).", "levels of the glass in our DFT code, once with HSE06 and twice with dielectric-dependent PBE0, 6 runs (112 atoms): 241 to 460 s each on 16 vCPUs (AMD EPYC, Intel Xeon).", "melt and quench of the insulator on the channel with PET-MAD, 10 runs (289 atoms): 926 to 1,959 s each on 16 vCPUs (AMD EPYC, Intel Xeon).", "r²SCAN relaxation of the stack in our DFT code, 10 runs (379 atoms): 460 to 1,160 s each on 16 vCPUs (AMD EPYC, Intel Xeon)."]}